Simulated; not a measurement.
{"formula": "Sm3Rh", "space_group": "Pnma", "property": "electric field gradients and quadrupole couplings", "method": {"name": "r²SCAN", "program": "our DFT code", "known_error": "In our tests on 74 crystals, none a known magnet or with a U, 83 quadrupole couplings lay typically 10% from the measured ones, but small ones can be far off, and in four salts with nearly degenerate d orbitals Fe's Mössbauer splittings were mostly 1.6 to 3 times too large."}, "notes": ["The gradients are for atoms at rest. Vzz is the tensor's principal value of largest size. A site's number counts its element's sites in the structure's order.", "The gradients are those of the magnetic state, whose order, uneven filling of the orbitals or slight distortion can give a site a gradient or an asymmetry that the structure's symmetry forbids. Where it makes a site's atoms differ, the largest is given.", "In our tests on five metals of lanthanides with 4f in the core, each relaxed in both codes, our DFT code's and VASP's gradients at atoms other than the lanthanide and Pt differed by up to a quarter, and small ones and their asymmetries by more.", "The remaining notes are on the crystal's structure and ground state.", "Sm is calculated as trivalent, with its 4f electrons held in the core, so their moment and levels are left out. Its PAW file is pslibrary's, regenerated with an added f projector that was set by agreement with VASP."], "caution": "Some of these results are doubtful; see the notes after them.", "structure": {"cell": {"a": 7.224, "b": 9.826, "c": 6.421}, "sites": [["Sm", "4c", 0.0381, 0.25, 0.1435], ["Sm", "8d", 0.172, 0.0661, 0.6735], ["Rh", "4c", 0.3788, 0.25, 0.9376]], "relaxed_in": "r²SCAN", "starting_structure": "a calculated one from the Materials Project"}, "values": {"sites": {"Sm1": {"Vzz_1e21_V_per_m2": null}, "Sm2": {"Vzz_1e21_V_per_m2": null}, "Rh": {"Vzz_1e21_V_per_m2": 9.09, "asymmetry": 0.57, "Vzz_axis": "along a"}}}, "ground_state": {"method": "r²SCAN", "program": "our DFT code", "energy_above_hull_meV_per_atom": 0, "magnetic_order_without_4f_moments": "ferromagnetic", "kind_of_order_is_decided_in_this_method": false}, "notes_on_the_results": {"notes": ["In 10²¹ V/m², Vzz comes out as −7.45 (asymmetry 0.79) at Sm1 and +6.53 (asymmetry 0.38) at Sm2. That isn't given as a value, since the 4f electrons are frozen as a round shell, which leaves out their own gradient.", "By Löwdin's projections, Rh's d orbitals hold 8.44 electrons, and dxy + dx²−y² − (dxz + dyz)/2 − dz² is +0.02, with z along the axis of Vzz. These counts move charge from anions to cations, so they compare only between sites with like neighbours, and to about 0.03 electron. A positive imbalance makes Vzz more positive, but uneven p orbitals, which aren't counted, often outweigh it.", "The remaining notes are on the crystal's structure and ground state.", "The magnetic order is undecided, since the lowest states are too close to rank with confidence. DFT often gives a metal weak moments, outside its 4f shells, that the real one lacks, so this one's may not be real."]}, "run_times": {"this_property": ["Our DFT code, r²SCAN single point with electric field gradients, 2 runs (16 atoms, spin-polarised): 57 s (200 k-points) and 91 s (420 k-points) on 16 vCPUs (AMD EPYC).", "Our DFT code, r²SCAN single point (16 atoms, 200 k-points, spin-polarised): 85 s on 16 vCPUs (AMD EPYC).", "Together these used 62 vCPU-minutes."]}}